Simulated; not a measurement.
{"formula": "VFeNiGa", "space_group": "F-43m", "property": "magnetic ground state among collinear orders", "method": {"name": "r²SCAN", "program": "dft", "known_error": "On metals of V to Ni other than oxides and halides in our tests, it told rightly whether a magnet has a net moment or is an antiferromagnet in 82 of 96, made strong magnets' net moments 14% too large on average, and gave moments to 13 of 22 that have no magnetic order. Its competing phases and elements may have used any of our builds. Put on one zero, their energies agreed within 0.13 meV per atom in nine of ten, but about one magnetic run in fifty ended in another state."}, "notes": ["The moments are spins alone, and a site's is that within a sphere whose radius is about 0.4 of its atom's shortest bond.", "r²SCAN puts the magnetic metals Cr, Fe and Co too low in energy beside many of their compounds, so one that has been made can seem unstable, most of all where that element is among its competing phases.", "Plain r²SCAN's moments in the antiferromagnetic metals that we tested were about right where the measured ones are large, but 1 to 2 μB too high where those are about 2 μB or less. Plain r²SCAN also gives moments, small or large, to many metals that have no magnetic order."], "caution": "Some of these results are doubtful; see the notes after them.", "structure": {"cell": {"a": 5.771}, "sites": [["V", "4a", 0, 0, 0], ["Fe", "4c", 0.25, 0.25, 0.25], ["Ni", "4d", 0.75, 0.75, 0.75], ["Ga", "4b", 0.5, 0.5, 0.5]], "relaxed_in": "r²SCAN", "starting_structure": "a calculated one from the Open Quantum Materials Database"}, "values": {"magnetic_order": "antiferromagnetic", "kind_of_order_is_decided_in_this_method": true, "net_moment_μB_per_formula_unit": 0.0, "site_moments_μB": {"Fe": [2.1, -2.1], "Ni": [0.09, -0.09]}, "list_of_orders": [{"order": "the ground state's order (spins opposed in 2/3 of the Fe–Fe pairs at 4.07 Å and none at 5.75 Å)", "energy_meV_per_magnetic_atom": -37}, {"order": "spins opposed in 2/3 of the Fe–Fe pairs at 4.07 Å and 1/3 at 5.75 Å", "energy_meV_per_magnetic_atom": -17.9}, {"order": "parallel spins (1.5 μB on Fe and 0.6 μB on Ni)", "energy_meV_per_magnetic_atom": 0}]}, "ground_state": {"method": "r²SCAN", "program": "dft", "energy_above_hull_meV_per_atom": 38}, "notes_on_the_results": {"notes": ["By their coarse meshes of k-points, the list's energies can be several meV off.", "Spins are opposed in 2/3 of the Fe–Fe pairs at 4.08 Å and in none at 5.77 Å. The spins form alternating (100) layers, 2.9 Å apart.", "This is the lowest state found from 14 collinear starts. The list's distances and energies, per Fe, are from rougher runs with fewer k-points, on the structure relaxed from parallel spins. With the two compared states relaxed and with the full k-points, this state lies 41 meV per Fe below parallel spins. The list leaves out further states, from +0.5 up.", "In its magnetic order, a distortion strains the crystal by up to 0.9%, which is averaged out in the structure that is given."]}}